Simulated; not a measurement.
{"formula": "LaNi12", "space_group": "I4/mmm", "property": "relaxed structure and formation energy", "method": {"name": "r²SCAN", "program": "dft", "known_error": "On magnetic metals in our tests, it missed measured formation enthalpies by 0.08 eV per atom and volumes by 2% on average. Its competing phases and elements may have used any of our builds. Put on one zero, their energies agreed within 0.13 meV per atom in nine of ten, but about one magnetic run in fifty ended in another state."}, "notes": ["A learned potential took the relaxation's first steps, and DFT finished it. No distortion of lower symmetry was looked for, except any that an order of spins or orbitals brings, so the crystal may be unstable against one.", "The hull is built from a list of measured and predicted phases of these elements, in the same method. Most of those were relaxed by a learned potential and then loosely by DFT, which in a few left the potential's cell as it was.", "In our tests the cohesive energies of 22 transition metals missed by 0.4 eV per atom on average, and a compound carries its elements' errors in proportion.", "The states at the Fermi level are averaged over about 0.1 eV.", "A label such as Ni1 counts that element's sites, in the structure's order.", "The formation energy is relative to double hcp La and ferromagnetic fcc Ni.", "Our list of phases has no other structure of this formula, so none was compared.", "r²SCAN can give a metal moments that are too large, or that the real one lacks, and can choose the wrong order."], "caution": "Some of these results are doubtful; see the notes after them.", "values": {"formation_energy_eV_per_atom": -0.049, "energy_above_hull_meV_per_atom": 59, "cohesive_energy_eV_per_atom": 4.65, "band_gap_eV": 0.0, "states_at_fermi_level_per_eV_per_atom": 1.13, "unenhanced_sommerfeld_coefficient_mJ_per_K2_per_mol_of_atoms": 2.65, "density_g_per_cm3": 8.8, "volume_Å3_per_atom": 12.24, "magnetic_order": "ferromagnetic", "kind_of_order_is_decided_in_this_method": true, "net_moment_μB_per_formula_unit": 7.04, "dimensions_of_bonding": 3, "is_polar": false, "nearest_neighbours_Å": {"Ni–Ni": 2.33, "La–Ni": 2.95}, "neighbours": {"La": "20 Ni (4 at 2.95, 8 at 3.04 and 8 at 3.14 Å)", "Ni1": "10 Ni (2 at 2.33, 4 at 2.37 and 4 at 2.53 Å) and 2 La at 3.14 Å [icosahedron]", "Ni2": "13 Ni (9 at 2.36 to 2.54 and 4 at 2.87 Å) and 1 La at 2.95 Å", "Ni3": "10 Ni at 2.37 to 2.75 Å and 2 La at 3.04 Å [distorted icosahedron]"}, "lowest_mixture_of_other_formulas": [{"formula": "Ni", "share_of_atoms": 0.538}, {"formula": "LaNi5", "space_group": "P6/mmm", "share_of_atoms": 0.462, "formation_energy_eV_per_atom": -0.235, "structure_is_from": "the Materials Project"}], "energy_above_that_mixture_meV_per_atom": 59}, "structure": {"cell": {"a": 8.26, "c": 4.665}, "sites": [["La", "2a", 0, 0, 0], ["Ni", "8f", 0.25, 0.25, 0.25], ["Ni", "8i", 0.3573, 0, 0], ["Ni", "8j", 0.2643, 0.5, 0]], "relaxed_in": "r²SCAN", "before_relaxation": {"source": "a calculated one from the Alexandria database", "space_group": "I4/mmm", "cell": {"a": 8.307, "c": 4.722}, "sites": [["La", "2a", 0, 0, 0], ["Ni", "8f", 0.25, 0.25, 0.25], ["Ni", "8i", 0.3559, 0, 0], ["Ni", "8j", 0.2671, 0.5, 0]]}}, "notes_on_the_results": {"notes": ["The relaxed crystal is itself among the listed phases, one from Alexandria.", "In its magnetic order, a distortion shifts atoms by up to 0.02 Å, which is averaged out in the structure that is given."]}, "run_times": {"relaxation_and_ground_state": ["The learned potential PET-OMat, first guess at the structure, which DFT may not use (13 atoms): 10 s on 4 vCPUs (AMD EPYC).", "r²SCAN single point, 6 runs: from 16 s (13 atoms, 320 k-points, light settings) to 2.6 min (26 atoms, 160 k-points, spin-polarised, light settings) on 4 vCPUs, summing to 7.0 min.", "r²SCAN single point, 4 runs (spin-polarised): from 22 s (26 atoms, 160 k-points, light settings) to 2.0 min (26 atoms, 270 k-points) on 16 vCPUs (AMD EPYC), summing to 3.5 min.", "r²SCAN relaxation, 3 runs (spin-polarised): from 17 s (13 atoms, 256 k-points, 7 steps) to 89 s (26 atoms, 128 k-points, 5 steps) on 16 vCPUs, summing to 2.6 min.", "r²SCAN relaxation (13 atoms, 256 k-points, spin-polarised, 2 steps): 24 s on 4 vCPUs (Intel Xeon 6975P-C).", "r²SCAN relaxation (13 atoms, 256 k-points, spin-polarised, 4 steps): 4 s on one H100 GPU.", "r²SCAN single point, 5 runs (spin-polarised, light settings): from 84 s (13 atoms, 320 k-points) to 18 min (26 atoms, 160 k-points) on 4 vCPUs, summing to 26 min.", "r²SCAN single point, 10 runs (spin-polarised, light settings): from 48 s (26 atoms, 160 k-points) to 12 min (13 atoms, 320 k-points) on 16 vCPUs, summing to 38 min.", "r²SCAN single point (13 atoms, 320 k-points, spin-polarised, light settings): 5.2 min on one H100 GPU.", "r²SCAN single point, with its SCF unconverged (13 atoms, 320 k-points, spin-polarised, light settings): 8.2 min on 4 vCPUs (AMD EPYC 9R45).", "r²SCAN relaxation, with its SCF unconverged (13 atoms, 256 k-points, spin-polarised, 5 steps): 2.6 min on one H100 GPU.", "r²SCAN relaxation (13 atoms, 256 k-points, spin-polarised, 6 steps): 11 min on one H100 GPU.", "r²SCAN single point with band energies (13 atoms, 648 k-points, bands at 194 k-points, spin-polarised): 39 s on 16 vCPUs (AMD EPYC).", "Together these used 15 vCPU-hours and 19 min of an H100."]}}